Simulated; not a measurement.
{"material": "AlN with La on 33.3% of the cation sites, stress-free", "series": ["AlN with 16 X on cation sites, in a cell of 48 formula units, stress-free: the element X changes", "AlN with n La on cation sites, in a cell of 48 formula units, stress-free: the number n changes"], "method": "Plane-wave PAW DFT in our DFT code, with static nuclei, in a neutral periodic cell of 48 formula units, Al32La16N48. Structures were searched with the learned potential PET-MAD, which also proposed the steps, and relaxed on r²SCAN+rVV10's forces at the k-point (¼, ¼, ¼). Values in r²SCAN, PBEsol and LDA are each relaxed again in that functional, on its own lattice, and HSE06's are single points on the r²SCAN+rVV10 structures. Energies, gaps and charges are taken on four k-points that include Γ, after a search for lower electronic states, which also tries spin in the main method, and in the others if the gap is narrow. A gap is between the last filled and the first empty level there, a defect's included. The smooth cutoff is centred at 570 eV, or 510 eV in HSE06. The cell's size and c/a are free, and it keeps its hexagonal shape. The cations are in one fixed quasi-random arrangement. Coordinations are Hoppe's effective ones, with their weighted bond lengths. The dopants' and vacancies' sites aren't searched again in the reversed state, so it can differ in energy.", "known_errors": ["The checks against measurements give mean differences, for r²SCAN+rVV10 unless another method is named. Our marks were set beforehand. A value's is in brackets, and changes between compositions or stresses have to be within 50% of their size, with 80% going the right way.", "The polarisation, against the remanent one of AlScN, AlBN, AlYN, AlGdN, GaScN and ZnMgO films: 7% off on 15 values (mark 10%); the changes are 37% off; 6 of 6 go the right way. This met our marks.", "The steepest slope of a uniform reversal's energy against its polarisation, in stress-free cells, against alloy films' coercive fields: 4.0 times as large on 9 values (mark 50%). This missed our marks. In clamped AlScN it's 6 times. Films switch by nuclei and moving walls.", "That slope's relative changes, against those of coercive fields: the changes are 39% off; 12 of 14 go the right way. This met our marks.", "Barriers have no measured values. Other dopants weren't checked, nor the effects of vacancies.", "VASP's r²SCAN+rVV10 differs by 1% on 6 barriers (of 228 meV per formula unit on average).", "In undoped crystals, on 24 barriers (of 409 meV per formula unit on average), the differences from the RPA are 3% for r²SCAN+rVV10, 4% for r²SCAN, 8% for PBEsol, 4% for LDA and 2% for HSE06.", "The free path is searched twice, the second time harder, and the lower sound one is kept. ", "Our DFT code warns that the Berry phases' mesh is coarse, but 2×2×4 k-points changed 7 polarisations by 0.2% at most.", "Another quasi-random arrangement of the dopants changed 12 uniform barriers by 4% on average, and 19 meV per formula unit at most."], "starting_state": {"r²SCAN+rVV10": {"a_A": 3.377, "c_A": 5.401, "c_over_a": 1.599, "mean_u": 0.383, "least_and_most_buckling_of_a_column_A": [0.2, 0.9], "volume_per_cation_site_A3": 26.68, "by_element": {"Al": {"coordination": 3.9, "bond_A": 1.93, "bader_charge_e": 2.47}, "La": {"coordination": 4.0, "bond_A": 2.372, "bader_charge_e": 1.79}, "N": {"coordination": 3.0, "bond_A": 1.955, "bader_charge_e": -2.24}}}, "gap_eV": {"r²SCAN+rVV10": 2.14, "HSE06": 2.9}}, "uniform_reversal": {"by the layered hexagonal structure": {"motion": "Each buckled layer flattens, and buckles the other way.", "no_band_to_a_reversed_state": "In r²SCAN+rVV10 the reversed state had 1 of its 24 columns turn back. It ended with a mean buckling of 0.6 Å the reversed way, 0 columns flat, and its atoms 0.40 Å rms sideways from their sites."}}, "run_times": ["relaxations in our DFT code, with steps from PET-MAD, with no result as it ran out of memory: 196 s on 8 vCPUs (AMD EPYC).", "one route's r²SCAN+rVV10 relaxations and elastic bands in our DFT code, with starts and steps from PET-MAD (96 atoms): 406 s on 16 vCPUs (AMD EPYC).", "r²SCAN+rVV10 single points in our DFT code, with a search for lower electronic states and Bader charges (96 atoms): 304 s on 8 vCPUs (AMD EPYC).", "the phases, bands and saddle relaxed again in r²SCAN, in our DFT code, with steps from PET-MAD (96 atoms): 115 s on 4 vCPUs (AMD EPYC).", "r²SCAN single points in our DFT code, with a search for lower electronic states (96 atoms): 29 s on 8 vCPUs (AMD EPYC).", "the phases, bands and saddle relaxed again in PBEsol, in our DFT code, with steps from PET-MAD (96 atoms): 80 s on 4 vCPUs (AMD EPYC).", "PBEsol single points in our DFT code, with a search for lower electronic states (96 atoms): 16 s on 8 vCPUs (AMD EPYC).", "the phases, bands and saddle relaxed again in LDA, in our DFT code, with steps from PET-MAD (96 atoms): 94 s on 4 vCPUs (AMD EPYC).", "LDA single points in our DFT code, with a search for lower electronic states (96 atoms): 15 s on 8 vCPUs (AMD EPYC).", "HSE06 single points in our DFT code, with a search for lower electronic states (96 atoms): 13 s on one H200."]}